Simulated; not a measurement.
{"formula": "CaTiRh", "space_group": "P4/nmm", "property": "plasma frequency and Fermi velocity", "method": {"name": "r²SCAN", "program": "The DFT code and BoltzTraP2 26.3.1", "known_error": "In our tests on 28 metals, its plasma frequencies missed the measured ones by 13% in the median and were mostly too high, most of all in the magnets Fe and FeSn, at 1.7 and 2.6 times the measured."}, "notes": ["BoltzTraP2 interpolated the bands from 360 irreducible k-points. The sums over the Fermi surface are at 300 K, without spin–orbit coupling. The plasma frequency is Drude's, unscreened. All electrons are taken to have one mean free path λ, which isn't calculated. Correlations that make electrons heavier are left out."], "values": {"plasma_frequency_eV": 2.69, "rms_fermi_velocity_1e5_m_per_s": 2.26, "resistivity_times_mean_free_path_1e-16_ohm_m2": 17.0, "lowest_plasma_frequency_eV": 1.78, "highest_plasma_frequency_eV": 3.05, "resistivity_times_mean_free_path_along_best_axis_1e-16_ohm_m2": 13.6, "resistivity_times_mean_free_path_along_worst_axis_1e-16_ohm_m2": 34.2}, "structure": {"origin_choice": 2, "cell": {"a": 4.283, "c": 7.281}, "sites": [["Ca", "2c", 0.25, 0.25, 0.3529], ["Ti", "2a", 0.75, 0.25, 0], ["Rh", "2c", 0.25, 0.25, 0.8202]], "relaxed_in": "r²SCAN", "starting_structure": "a calculated one from the Alexandria database"}, "ground_state": {"method": "r²SCAN", "program": "dft", "energy_above_hull_meV_per_atom": 37, "magnetic_order": "none"}, "notes_on_the_results": {"notes": ["The plasma frequency is 3.05 eV in the ab plane and 1.78 along c, with a root mean square of 2.69. On their own k-mesh, these sums have 1.21 states per eV and atom at the Fermi level.", "The resistivity times λ is 13.6 × 10⁻¹⁶ Ω m² in the ab plane and 34.2 along c, with a harmonic mean of 17.0."]}, "run_times": {"this_property": ["r²SCAN single point with band energies, 2 runs (6 atoms, 384 k-points): 14 s (bands at 72 k-points) and 17 s (bands at 147 k-points) on 4 vCPUs (AMD EPYC).", "r²SCAN single point with band energies, 3 runs (6 atoms, 384 k-points): from 7 s (bands at 320 k-points) to 8 s (bands at 360 k-points) on 16 vCPUs (AMD EPYC), summing to 23 s.", "BoltzTraP2, band interpolation and Boltzmann transport, 3 runs (6 atoms, 4 bands): from 3 s (72 irreducible k-points) to 3 s (360 irreducible k-points) on 4 vCPUs (Intel Xeon), summing to 9 s.", "Together these used 8.8 vCPU-minutes."]}}